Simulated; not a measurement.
{"formula": "Ac2H2TeS", "space_group": "P-3m1", "property": "electric field gradients and quadrupole couplings", "method": {"name": "r²SCAN", "program": "dft", "known_error": "In our tests on 74 crystals, 83 quadrupole couplings of various elements lay typically 10% from the measured ones, and within 25% four times in five, though small ones can be far off."}, "notes": ["The gradients are for atoms at rest. Vzz is the tensor's principal value of largest size. A coupling is the size of eQVzz/h, for the isotope's tabulated quadrupole moment Q (Stone, IAEA, INDC(NDS)-0833, 2021).", "Spin–orbit coupling is left out, which can move the gradients at and beside Te. In our tests it moved some heavy elements' by next to nothing, and Bi's in Bi₂Se₃ by over half.", "We haven't compared a gradient at Ac with measurement, so the known error doesn't cover it.", "Our tests had no ²H.", "The remaining notes are on the crystal's structure and ground state.", "The gap in r²SCAN is typically 20 to 30% too narrow, by our tests.", "With spin–orbit coupling a gap in r²SCAN is usually too narrow, so it needn't be nearer the real one than the gap without."], "values": {"sites": {"Ac": {"Vzz_1e21_V_per_m2": 19.0, "asymmetry": 0.0}, "H": {"Vzz_1e21_V_per_m2": -0.33, "asymmetry": 0.0, "isotope": "2H", "quadrupole_coupling_size_MHz": 0.023, "highest_NQR_line_MHz": 0.017}, "Te": {"Vzz_1e21_V_per_m2": 7.51, "asymmetry": 0.0}, "S": {"Vzz_1e21_V_per_m2": 0.24, "asymmetry": 0.0, "Vzz_axis": "along c", "isotope": "33S", "quadrupole_coupling_size_MHz": 0.405, "highest_NQR_line_MHz": 0.202}}}, "structure": {"cell": {"a": 4.331, "c": 8.443}, "sites": [["Ac", "2d", "1/3", "2/3", 0.2737], ["H", "2d", "1/3", "2/3", 0.726], ["Te", "1a", 0, 0, 0], ["S", "1b", 0, 0, 0.5]], "relaxed_in": "r²SCAN", "starting_structure": "a calculated one from the Alexandria database"}, "ground_state": {"method": "r²SCAN", "program": "dft", "energy_above_hull_meV_per_atom": 7, "magnetic_order": "none"}, "notes_on_the_results": {"notes": ["By Löwdin's projections, S's p orbital along the axis of Vzz holds 1.53 electrons, and the two across it 1.55 each on average. These counts move charge from anions to cations, so they compare only between sites with like neighbours, and to about 0.03 electron. In our tests an imbalance of under 0.2 electron followed the gradient poorly."]}, "run_times": {"this_property": ["r²SCAN single point with electric field gradients (6 atoms, 375 k-points): 16 s on 4 vCPUs (Intel Xeon).", "r²SCAN single point (6 atoms, 375 k-points): 20 s on 4 vCPUs (Intel Xeon).", "Together these used 2.4 vCPU-minutes."]}}